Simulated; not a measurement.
{"material": "amorphous Ti₀.₇Hf₀.₃O₁.₄₅N₀.₃₆ on InGaSb₂", "family": "amorphous insulators on silicon, germanium and other cubic channels", "design": {"channel": "InGaSb2", "host": "Ti", "guest": "Hf", "share": 0.3, "nitrogen": 0.2}, "what": "band alignment of amorphous Ti₀.₇Hf₀.₃O₁.₄₅N₀.₃₆ and InGaSb₂(001), as the mean of 10 stacks", "method": "A stack is periodic, with two abrupt interfaces on InGaSb₂(001), and has no native oxide, interlayer or hydrogen. No fixed charge is added. Both of the channel's faces end in Ga and In. The insulator has just enough extra anions to take the electrons of the faces' cut bonds. The channel is an unstrained, ordered cell of eight atoms, and not a random alloy. The insulator was melted and quenched between the faces by the learned potential PET-MAD, with every mass set to 25 u, under restraints that keep the channel whole, its back bonds free of anions, the anions apart and the film unpolarised. Then r²SCAN relaxed it for up to about eight steps at one k-point, with the channel's inner planes held, and lined up the two sides by the potentials at their atoms. The insulator's edges are medians over 6 cells of the glass alone, which PET-MAD quenched and r²SCAN relaxed. They are from PBE0 with 1/ε∞ of exact exchange, in one snapshot of PET-MAD's zero-point and 300 K vibrations. The channel's edges are HSE06's at r²SCAN's lattice, with the valence edge raised as spin–orbit coupling raises r²SCAN's. The code is our DFT code, but for the channel's lattice and spin–orbit shift and the glass's ε∞, which are VASP's. VASP is version 6.6.1, in our patched build r9 for the channel, and our patched build r10 for the permittivity. Stacks and cells of the glass are tested by their structures, with limits of our own, and those that fail are left out of the means. A stack fails if no chain of bonds leads through its insulator, if it holds a molecule of N₂, or if it partly crystallised. A cell of the glass fails for either of the last two reasons, and also counts as partly crystallised if neighbouring cations' bond-order vectors q₆ overlap by over 0.5 on average. One with a bond between two anions is also run in r²SCAN on 2×2×2 k-points, and fails unless it has a gap of at least 0.5 eV there. Any that fail several tests are counted under only one. The method's own check against measurements was made without these tests. In 3 of the 6 cells of the glass that count, the conduction edge passes over a different number of empty levels in the snapshot than at rest, so its shift with the vibrations is partly a change of level. PET-MAD gives forces in two ways, as the gradient of its energy and by a quicker direct prediction, which needn't agree with it. The glass alone was quenched with the gradient. The stacks, and the glasses in the method's own check against measurements, were quenched with the direct forces. On average, the middles of the stacks' films are 100% as dense as the glass. The optical permittivity is from r²SCAN in VASP.", "check_against_measurements": {"summary": "This method failed its check, against internal photoemission from one group on 12 channels and photoemission from seven groups on silicon. Between channels, a change in the insulator's conduction edge over the channel's valence edge was 0.68 eV off (root mean square), where 0.5 was allowed and predicting no change gives 0.70. A change of insulator was 0.69 eV off for electrons, against 0.64, and 0.87 for holes, against 0.92. Without silica, both were about twice as far off as predicting no change. Against internal photoemission, the conduction edges of insulators other than silica lay 0.5 eV too low on silicon, on average, and 0.5 eV too high on germanium. Barriers for holes were 0.7 eV too high on average, and Al₂O₃'s and HfO₂'s on silicon 0.9 to 2.3 eV too high. Nine of the alloy channels weren't compared, SiGe among them. The channel's gap, which the barrier for electrons subtracts, is unchecked, as are the density, the permittivity and the bonds.", "properties": {}}, "caveats": ["The potential feels no long-range field, and it sets where the ions near the interface end up, and so the interface's dipole. Melting eight pairs again in r²SCAN moved their mean barriers by up to 0.7 eV, and the standard errors leave that out.", "A stack has a gap if r²SCAN gives it over 0.3 eV at its one k-point. The others are averaged in, and the mean is unsound if they are the majority.", "By our own rule, a cell is partly crystallised if its cations' strongest Bragg peak is over half a perfect crystal's. Glassy ones have 0.15 to 0.4 of it, and some lie between.", "The hybrid's gaps of these glasses can miss those of real films by about 2 eV either way. Silica's is 9.9 eV against a measured 8.9 (Afanas'ev and Stesmans, 2000)."], "caution": "Some of these results are doubtful; see the notes after them.", "percent_of_stacks_with_a_gap": 100.0, "channel_gap_ev": 0.12, "values": {"electron_barrier_ev": 1.35, "hole_barrier_ev": 2.23, "insulator_gap_ev": 3.7, "density_g_cm3": 5.297, "optical_permittivity": 5.361}, "standard_errors_of_sampling": {"electron_barrier_ev": 0.105, "hole_barrier_ev": 0.112, "insulator_gap_ev": 0.103, "density_g_cm3": 0.07, "optical_permittivity": 0.14}, "standard_deviation_between_stacks_ev": 0.235, "with_the_glass_edges_from": {"r2scan": {"electron_barrier_ev": 0.744, "hole_barrier_ev": 1.861}, "hse06": {"electron_barrier_ev": 1.225, "hole_barrier_ev": 2.339}, "dielectric_dependent_pbe0_at_rest": {"electron_barrier_ev": 1.386, "hole_barrier_ev": 2.437}}, "tests_of_the_structures": {"stacks": {"calculated": 10, "passed": 10}, "cells_of_the_glass": {"calculated": 6, "passed": 6}}, "definitions": "The barrier for holes is the channel's valence edge less the insulator's, and that for electrons is the insulator's conduction edge less the channel's. By our own rule, the glass's valence edge passes over one filled level for every 20 anions, which in oxides usually puts it 0.2 to 0.7 eV under the highest, and with nitrogen can put it further. Its conduction edge passes over up to as many empty levels that are spread over fewer than ten atoms.", "notes_on_the_results": {"caveats": ["The channel has next to no gap in this calculation, and any that the real one has would lower the barrier for electrons."]}, "run_times": ["r²SCAN and HSE06 on the channel's crystal in our DFT code (8 atoms): 296 s on 16 vCPUs (Intel Xeon).", "melt and quench of the insulator on the channel with PET-MAD, 10 runs (268 atoms): 1,171 to 1,939 s each on 16 vCPUs (AMD EPYC).", "r²SCAN relaxation of the stack in our DFT code, 10 runs (268 atoms): 574 to 1,452 s each on 16 vCPUs (AMD EPYC, Intel Xeon).", "melt, quench and vibrations of the glass with PET-MAD, on its energy's gradient, 6 runs (104 atoms): 2,185 to 4,275 s each on 4 vCPUs (AMD EPYC, Intel Xeon).", "r²SCAN relaxation of the glass in our DFT code, 6 runs (104 atoms): 189 to 684 s each on 16 vCPUs (AMD EPYC).", "levels of the glass in our DFT code, once with HSE06 and twice with dielectric-dependent PBE0, 6 runs (104 atoms): 387 to 949 s each on 16 vCPUs (AMD EPYC, Intel Xeon)."]}